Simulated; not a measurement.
{"material": "amorphous SiO₂/largely crystalline HfO₂ with an oxide layer of 75% Ti and 25% Ho", "family": "dipole layers between amorphous silica and largely crystalline hafnia", "design": {"dopant": "Ho", "codopant": "Ti", "share": 75}, "added_cations_1e14_per_cm2": {"Ho": 1.81, "Ti": 5.44}, "method": "Learned potentials made this structure. NEP89 quenched the two films, and PET-MAD relaxed them, and then, with every mass set to 25 u, melted the middle of the stack at 5000 K, held it at 3200 K for 4.5 ps, cooled it to 1400 K in 9 ps and then to 100 K, and relaxed it. r²SCAN in our DFT code at 500 eV (PAW, Γ point, dipole correction) then relaxed it for up to 12 steps, towards 0.12 eV/Å. Atoms tagged 0 stayed where the potentials put them, and those tagged 2 moved as one body. The undoped stacks' and crystalline oxides' values were calculated beforehand in our DFT code, with the same PAW files. A threshold shift is the vacuum step of a blank, which is the same stack with a layer of HfO₂, less this stack's. The learned potential is poor for open 4f shells, so it melted Y in place of Ho, and only the DFT relaxation tells the two apart. There Ho is trivalent, with its 4f electrons held in the core, so their levels are left out of the gap.", "check_against_measurements": "This method missed its check: for six elements, differences between mean shifts were 0.32 V off, where 0.25 was allowed and predicting no change gives 0.44. That supports a large change's direction, and not its size. The other quantities are unchecked. No measured shift was compared for Ho. Measured with Ti alone, in other stacks: about +0.25 V for 1 nm of its oxide (Maeng et al., Applied Physics Letters 96, 082905, 2010).", "limits": "There is no silicon channel, gate metal or fixed charge, and the layer was put at the interface by hand. The potentials have no explicit long-range electrostatics. PET-MAD's energies favour large dipoles more than r²SCAN's do, so it probably exaggerates differences between layers. The slab's free faces can set its gap. The melt's height is fixed by an assumed volume for each oxide, which the added thickness mostly repeats.", "note": "This is one small glass. Its step scatters from glass to glass by 0.6 to 1.2 V, depending on the layer, so only the mean of many is a prediction. A state's shares are as our DFT code divides it among the atoms, and another division would give other shares.", "caution": "Some of these results are doubtful; see the notes after them.", "zero_of_the_shifts": "The blank only adds HfO₂ to HfO₂, which should shift nothing, yet its vacuum step lies 0.26 ± 0.05 V from that of the stack with no layer, for an unknown cause. So the zero of these shifts is unsure by about that much, and those from the blank were mostly more negative than the measured ones. This layer's mean shift is negative from the blank and positive from the stack with no layer, so the calculation doesn't show which way it moves a threshold.", "threshold_shift_of_all_cells_V": {"mean": -0.212, "standard_error": 0.063, "cells": 127, "mean_from_the_stack_with_no_layer": 0.057}, "r2SCAN": {"vacuum_step_hafnia_less_silica_eV": -1.196, "slab_gap_eV": 3.357, "highest_filled_state_shares": {"O": 0.95, "Si": 0.0, "Hf": 0.05, "Ho": 0.0, "Ti": 0.0}, "lowest_empty_state_shares": {"O": 0.18, "Si": 0.0, "Hf": 0.02, "Ho": 0.0, "Ti": 0.79}, "threshold_shift_V": -0.645, "largest_force_left_eV_per_angstrom": 0.115, "dopants": {"Ho": {"effective_coordination_number": 4.41, "oxygen_bond_angstrom": 2.204, "share_of_its_oxygens_on_Si": 0.56, "share_of_its_oxygens_on_Hf": 0.22}, "Ti": {"effective_coordination_number": 4.29, "oxygen_bond_angstrom": 1.863, "share_of_its_oxygens_on_Si": 0.23, "share_of_its_oxygens_on_Hf": 0.55}}, "Si_O_Si_bridges": 43, "oxygens_on_one_Si": 10, "O_O_bonds": 0}, "structure_from_the_learned_potentials": {"cell_angstrom": [10.5, 10.5, 29.0], "elements": "O Si O Si O O Si Si O Si O Si O O O O Si O O O O Si Si O O O Si O O O O O Si O O O O Si O O O O Si O O Si Si Si O O O Si O O Si O O O O O O Si Si O O O O O Si Si Si Si O Hf O O Hf O O O Hf Hf O O O Hf O Hf O Hf O O Hf O O O O Hf O O O O O Hf Hf O O Hf Hf O O Hf Hf O Hf O O Hf O O O O O O O O Hf O Hf O Hf O O O O O O Hf O O O Hf Hf Hf O O Ho O Ti O O Ti O O Ti Ti O O O Ti O O O O Ho O Ti", "tags": "00111000011111000101011110011001010101110110101111110011011000000000001111222222211212111121222212111111212122222222212111122221112212121111211111111111111111111111111", "positions_angstrom": [[10.264, 2.8, 5.376], [2.263, 7.018, 6.921], [7.043, 4.331, 12.085], [7.333, 10.46, 12.2], [4.491, 5.803, 12.975], [3.798, 2.827, 8.166], [10.419, 5.594, 7.416], [8.931, 3.667, 5.885], [3.517, 6.931, 5.918], [7.22, 7.437, 15.812], [4.255, 0.86, 9.969], [3.789, 2.41, 9.735], [8.234, 6.257, 16.109], [4.366, 8.782, 9.861], [2.628, 7.058, 8.501], [5.298, 7.05, 7.742], [6.586, 6.3, 8.334], [8.302, 1.374, 12.02], [7.691, 7.498, 8.399], [8.728, 6.191, 10.485], [1.378, 5.684, 6.738], [9.695, 1.679, 11.135], [5.66, 7.02, 13.148], [9.105, 2.4, 9.815], [0.068, 0.382, 10.746], [4.754, 1.205, 6.224], [3.985, 2.627, 6.561], [6.755, 6.908, 11.997], [2.645, 2.442, 12.935], [5.816, 10.239, 8.195], [1.142, 0.468, 6.006], [6.325, 6.904, 14.581], [9.658, 3.0, 8.446], [4.943, 8.433, 13.011], [2.437, 2.69, 6.013], [2.214, 4.68, 12.065], [10.167, 6.987, 8.193], [7.28, 5.64, 11.124], [4.716, 3.287, 10.68], [6.086, 0.294, 13.23], [7.506, 3.908, 5.099], [1.742, 8.735, 10.474], [5.278, 10.122, 9.741], [3.308, 9.922, 7.316], [0.18, 2.75, 11.888], [5.055, 7.336, 6.154], [0.484, 9.568, 9.882], [9.038, 7.325, 9.323], [6.347, 5.616, 9.781], [6.579, 10.129, 10.77], [9.602, 8.703, 9.94], [2.927, 6.109, 12.358], [1.452, 8.335, 6.413], [1.031, 9.946, 8.413], [3.008, 7.891, 9.868], [2.246, 2.626, 10.295], [5.306, 8.948, 5.931], [3.268, 6.733, 10.944], [7.646, 5.281, 20.208], [5.923, 6.235, 5.289], [10.247, 4.506, 8.598], [1.723, 9.815, 6.991], [6.281, 4.722, 5.86], [6.855, 5.044, 7.349], [4.933, 3.802, 5.932], [8.547, 2.899, 7.268], [9.44, 5.187, 6.195], [0.447, 2.175, 7.861], [0.943, 2.064, 6.292], [4.836, 10.209, 6.889], [1.758, 3.14, 11.749], [4.873, 9.824, 13.841], [3.871, 6.866, 16.207], [0.8, 9.393, 17.831], [0.628, 6.416, 23.838], [0.622, 8.857, 23.899], [9.377, 2.47, 23.477], [2.373, 6.465, 21.879], [4.123, 6.414, 23.836], [2.374, 1.217, 21.895], [2.373, 7.711, 23.468], [0.829, 3.902, 18.558], [0.596, 0.3, 13.812], [9.374, 9.19, 22.086], [7.508, 7.69, 19.48], [5.876, 2.469, 23.477], [2.224, 2.734, 19.249], [5.86, 0.984, 19.502], [10.335, 10.242, 16.236], [2.464, 6.469, 19.794], [5.871, 6.469, 21.878], [0.708, 5.304, 20.209], [0.626, 5.052, 22.361], [2.374, 3.935, 22.08], [7.625, 8.858, 23.901], [0.625, 3.614, 23.896], [5.655, 9.86, 18.284], [9.374, 7.713, 23.47], [5.921, 5.103, 18.173], [5.179, 1.937, 17.773], [9.481, 8.533, 18.33], [0.245, 3.167, 16.741], [4.177, 5.372, 20.334], [9.508, 6.844, 19.596], [4.124, 10.304, 22.377], [0.531, 10.484, 20.334], [9.377, 6.465, 21.882], [9.615, 4.852, 15.953], [7.626, 10.305, 22.38], [5.876, 3.94, 22.082], [7.626, 1.172, 23.854], [2.375, 2.467, 23.477], [0.624, 10.304, 22.378], [9.378, 3.935, 22.078], [7.628, 5.052, 22.359], [0.628, 1.17, 23.854], [4.123, 8.856, 23.898], [9.282, 1.116, 19.719], [4.126, 1.17, 23.853], [7.977, 8.902, 15.838], [4.135, 0.359, 20.323], [7.224, 2.465, 19.65], [3.023, 1.483, 15.63], [5.876, 9.194, 22.09], [7.628, 3.614, 23.892], [5.875, 1.221, 21.895], [5.874, 7.712, 23.468], [8.338, 0.686, 17.843], [7.56, 9.179, 17.985], [7.609, 10.404, 20.149], [4.124, 5.051, 22.36], [2.374, 9.19, 22.086], [9.506, 5.363, 18.235], [9.375, 1.216, 21.896], [9.625, 3.032, 19.312], [7.623, 6.417, 23.832], [8.204, 3.313, 16.665], [2.284, 0.877, 19.722], [0.998, 7.757, 19.326], [4.012, 4.082, 16.251], [4.124, 3.613, 23.893], [7.755, 3.988, 18.554], [4.176, 8.763, 17.158], [5.905, 6.421, 19.729], [3.436, 10.376, 13.355], [2.214, 6.994, 13.446], [4.896, 3.605, 12.695], [2.041, 8.572, 16.409], [9.59, 9.794, 14.496], [8.843, 1.184, 15.016], [0.35, 0.933, 18.235], [9.592, 1.507, 16.677], [2.408, 5.288, 18.15], [4.862, 9.656, 15.442], [4.11, 5.519, 17.306], [4.577, 2.374, 16.13], [5.672, 2.703, 14.588], [0.838, 5.902, 15.85], [8.374, 9.522, 12.98], [1.459, 7.35, 15.097], [9.326, 4.254, 14.176], [2.742, 9.977, 18.303], [10.449, 8.2, 14.55], [4.154, 7.351, 18.795], [7.876, 2.833, 14.017], [6.236, 7.744, 17.097], [2.233, 0.984, 14.061]]}, "structure_after_r2SCAN": {"cell_angstrom": [10.5, 10.5, 29.0], "elements": "O Si O Si O O Si Si O Si O Si O O O O Si O O O O Si Si O O O Si O O O O O Si O O O O Si O O O O Si O O Si Si Si O O O Si O O Si O O O O O O Si Si O O O O O Si Si Si Si O Hf O O Hf O O O Hf Hf O O O Hf O Hf O Hf O O Hf O O O O Hf O O O O O Hf Hf O O Hf Hf O O Hf Hf O Hf O O Hf O O O O O O O O Hf O Hf O Hf O O O O O O Hf O O O Hf Hf Hf O O Ho O Ti O O Ti O O Ti Ti O O O Ti O O O O Ho O Ti", "tags": "00111000011111000101011110011001010101110110101111110011011000000000001111222222211212111121222212111111212122222222212111122221112212121111211111111111111111111111111", "positions_angstrom": [[10.264, 2.8, 5.376], [2.263, 7.018, 6.921], [7.024, 4.414, 12.102], [7.416, 10.525, 12.12], [4.507, 5.912, 12.966], [3.798, 2.827, 8.166], [10.419, 5.594, 7.416], [8.931, 3.667, 5.885], [3.517, 6.931, 5.918], [7.339, 7.63, 15.663], [4.275, 0.905, 9.973], [3.822, 2.457, 9.744], [8.39, 6.476, 15.913], [4.369, 8.832, 9.852], [2.628, 7.058, 8.501], [5.298, 7.05, 7.742], [6.586, 6.3, 8.334], [8.356, 1.447, 11.981], [7.691, 7.498, 8.399], [8.741, 6.213, 10.484], [1.378, 5.684, 6.738], [9.76, 1.713, 11.118], [5.673, 7.14, 13.081], [9.121, 2.408, 9.812], [0.112, 0.407, 10.728], [4.754, 1.205, 6.224], [3.985, 2.627, 6.561], [6.732, 6.993, 11.904], [2.708, 2.6, 12.915], [5.816, 10.239, 8.195], [1.142, 0.468, 6.006], [6.401, 7.055, 14.484], [9.658, 3.0, 8.446], [4.972, 8.56, 12.932], [2.437, 2.69, 6.013], [2.177, 4.808, 12.052], [10.167, 6.987, 8.193], [7.288, 5.691, 11.108], [4.752, 3.331, 10.686], [6.208, 0.392, 13.164], [7.506, 3.908, 5.099], [1.75, 8.721, 10.468], [5.289, 10.166, 9.736], [3.308, 9.922, 7.316], [0.223, 2.805, 11.862], [5.055, 7.336, 6.154], [0.498, 9.572, 9.883], [9.043, 7.342, 9.316], [6.361, 5.61, 9.772], [6.618, 10.18, 10.722], [9.608, 8.723, 9.926], [2.96, 6.207, 12.305], [1.452, 8.335, 6.413], [1.031, 9.946, 8.413], [3.032, 7.917, 9.842], [2.282, 2.711, 10.29], [5.306, 8.948, 5.931], [3.364, 6.742, 10.876], [7.797, 5.493, 19.95], [5.923, 6.235, 5.289], [10.247, 4.506, 8.598], [1.723, 9.815, 6.991], [6.281, 4.722, 5.86], [6.855, 5.044, 7.349], [4.933, 3.802, 5.932], [8.547, 2.899, 7.268], [9.44, 5.187, 6.195], [0.447, 2.175, 7.861], [0.943, 2.064, 6.292], [4.836, 10.209, 6.889], [1.788, 3.249, 11.729], [4.956, 9.975, 13.726], [4.047, 7.065, 16.036], [0.927, 9.598, 17.68], [0.782, 6.646, 23.587], [0.777, 9.088, 23.648], [9.532, 2.7, 23.225], [2.528, 6.695, 21.628], [4.277, 6.645, 23.585], [2.529, 1.448, 21.644], [2.528, 7.941, 23.217], [0.972, 4.155, 18.26], [0.711, 0.364, 13.633], [9.528, 9.42, 21.835], [7.66, 7.913, 19.32], [6.031, 2.7, 23.226], [2.333, 2.982, 18.991], [6.011, 1.213, 19.306], [10.473, 10.411, 16.055], [2.615, 6.673, 19.559], [6.025, 6.699, 21.627], [0.858, 5.504, 19.954], [0.781, 5.282, 22.11], [2.529, 4.166, 21.828], [7.78, 9.088, 23.65], [0.779, 3.844, 23.644], [5.793, 10.098, 18.089], [9.529, 7.944, 23.218], [6.063, 5.3, 17.923], [5.272, 2.191, 17.617], [9.615, 8.718, 18.117], [0.363, 3.353, 16.466], [4.334, 5.575, 20.081], [9.648, 7.037, 19.371], [4.279, 10.534, 22.126], [0.692, 10.699, 20.073], [9.532, 6.696, 21.631], [9.71, 5.03, 15.675], [7.78, 10.536, 22.128], [6.03, 4.17, 21.831], [7.78, 1.402, 23.603], [2.53, 2.698, 23.226], [0.779, 10.534, 22.127], [9.533, 4.166, 21.826], [7.782, 5.282, 22.107], [0.782, 1.401, 23.603], [4.277, 9.086, 23.646], [9.428, 1.365, 19.483], [4.28, 1.4, 23.602], [8.074, 9.107, 15.649], [4.276, 0.607, 20.086], [7.414, 2.673, 19.416], [3.094, 1.596, 15.55], [6.03, 9.424, 21.838], [7.783, 3.845, 23.641], [6.03, 1.452, 21.644], [6.028, 7.942, 23.217], [8.477, 0.895, 17.62], [7.699, 9.396, 17.831], [7.765, 10.622, 19.906], [4.279, 5.282, 22.109], [2.528, 9.42, 21.835], [9.651, 5.576, 17.982], [9.53, 1.447, 21.645], [9.782, 3.26, 19.034], [7.777, 6.647, 23.581], [8.319, 3.523, 16.405], [2.434, 1.136, 19.489], [1.141, 7.961, 19.126], [4.089, 4.262, 15.947], [4.278, 3.843, 23.642], [7.917, 4.202, 18.318], [4.28, 8.973, 17.026], [6.05, 6.639, 19.472], [3.554, 10.577, 13.21], [2.27, 7.201, 13.308], [4.907, 3.729, 12.683], [2.15, 8.705, 16.28], [9.682, 9.909, 14.363], [8.994, 1.331, 14.8], [0.486, 1.159, 18.0], [9.751, 1.691, 16.457], [2.573, 5.506, 17.908], [4.952, 9.836, 15.32], [4.267, 5.666, 17.051], [4.64, 2.53, 15.977], [5.755, 2.77, 14.473], [0.995, 5.994, 15.668], [8.481, 9.58, 12.847], [1.531, 7.504, 14.969], [9.342, 4.438, 13.921], [2.878, 10.198, 18.106], [10.497, 8.289, 14.457], [4.296, 7.594, 18.63], [7.93, 2.95, 13.892], [6.393, 7.929, 16.98], [2.307, 1.097, 13.972]]}, "notes_on_the_results": {"known_limit": "Where our DFT code holds a lanthanide's 4f shell in the core, it uses pslibrary's PAW files with an added f projector. That projector was set by agreement with VASP, so a repeat in VASP isn't wholly independent. "}, "run_times": ["melt and quench of 2 cells with the learned potential PET-MAD, 64 runs (167 atoms): 1,998 to 6,622 s each on 4 vCPUs (AMD EPYC, Intel Xeon).", "r²SCAN relaxation in our DFT code, 128 runs (167 atoms): 124 to 1,223 s each on 16 vCPUs (AMD EPYC, Intel Xeon).", "HSE06 single point in our DFT code, 4 runs (167 atoms): 518 to 1,206 s each on 16 vCPUs (AMD EPYC, Intel Xeon)."]}